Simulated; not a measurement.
{"formula": "Sr3Ag3In", "space_group": "C2/m", "property": "electric field gradients and quadrupole couplings", "method": {"name": "r²SCAN", "program": "dft", "known_error": "In our tests on 74 crystals, 83 quadrupole couplings of various elements lay typically 10% from the measured ones, and within 25% four times in five, though small ones can be far off."}, "notes": ["The gradients are for atoms at rest. Vzz is the tensor's principal value of largest size. A coupling is the size of eQVzz/h, for the isotope's tabulated quadrupole moment Q (Stone, IAEA, INDC(NDS)-0833, 2021). A site's number counts its element's sites in the structure's order.", "Spin–orbit coupling is left out, which can move the gradients at and beside In. In our tests it moved some heavy elements' by next to nothing, and Bi's in Bi₂Se₃ by over half."], "caution": "Some of these results are doubtful; see the notes after them.", "structure": {"cell": {"a": 12.192, "b": 4.644, "c": 15.931, "beta": 109.84}, "sites": [["Sr", "4i", 0.0246, 0, 0.3831], ["Sr", "4i", 0.1056, 0, 0.9229], ["Sr", "4i", 0.2432, 0, 0.2326], ["Ag", "4i", 0.3747, 0, 0.4605], ["Ag", "4i", 0.3983, 0, 0.9221], ["Ag", "4i", 0.462, 0, 0.7661], ["In", "4i", 0.2576, 0, 0.5952]], "relaxed_in": "r²SCAN", "starting_structure": "a calculated one from the Alexandria database"}, "values": {"sites": {"Sr1": {"Vzz_1e21_V_per_m2": 2.68, "asymmetry": 0.66, "isotope": "87Sr", "quadrupole_coupling_size_MHz": 19.7, "highest_NQR_line_MHz": 3.17}, "Sr2": {"Vzz_1e21_V_per_m2": 1.85, "asymmetry": 0.83, "isotope": "87Sr", "quadrupole_coupling_size_MHz": 13.7, "highest_NQR_line_MHz": 2.14}, "Sr3": {"Vzz_1e21_V_per_m2": -1.58, "asymmetry": 0.73, "isotope": "87Sr", "quadrupole_coupling_size_MHz": 11.7, "highest_NQR_line_MHz": 1.86}, "Ag1": {"Vzz_1e21_V_per_m2": 5.12, "asymmetry": 0.23}, "Ag2": {"Vzz_1e21_V_per_m2": 5.35, "asymmetry": 0.48}, "Ag3": {"Vzz_1e21_V_per_m2": -6.92, "asymmetry": 0.85}, "In": {"Vzz_1e21_V_per_m2": -8.49, "asymmetry": 0.89, "Vzz_axis": "at 58° to its shortest bond (to Ag)", "isotope": "115In", "quadrupole_coupling_size_MHz": 159, "highest_NQR_line_MHz": 24.6}}}, "ground_state": {"method": "r²SCAN", "program": "dft", "energy_above_hull_meV_per_atom": 37, "magnetic_order": "none"}, "notes_on_the_results": {"notes": ["By Löwdin's projections, In's p orbital along the axis of Vzz holds 0.94 electrons, and the two across it 0.77 each on average. These counts move charge from anions to cations, so they compare only between sites with like neighbours, and to about 0.03 electron. In our tests an imbalance of under 0.2 electron followed the gradient poorly.", "At Sr1, Sr2, Sr3, Ag1, Ag2 and Ag3, a coarser mesh of k-points may change the gradient by up to a quarter, or by 0.04 × 10²¹ V/m² where it is small.", "Where the asymmetry is near 1, Vzz's sign and axis say little."]}, "run_times": {"this_property": ["r²SCAN single point with electric field gradients, 2 runs (14 atoms): 22 s (288 k-points) and 38 s (432 k-points) on 16 vCPUs (AMD EPYC).", "r²SCAN single point (14 atoms, 288 k-points): 33 s on 16 vCPUs (AMD EPYC).", "Together these used 25 vCPU-minutes."]}}